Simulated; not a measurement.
{"formula": "HfRu2RhB", "space_group": "P4/mmm", "property": "Mössbauer parameters", "of": {"nucleus": "99Ru"}, "method": {"name": "r²SCAN", "program": "dft", "known_error": "In our tests its isomer shifts missed 11 measured ones by 0.06 mm/s on average, of a range of 1.9."}, "notes": ["The parameters are for atoms at rest. Velocities are for the γ ray of 89.4 keV. The coupling is eQVzz, for the excited level's tabulated quadrupole moment Q of +231 mb (Stone, IAEA, INDC(NDS)-0833, 2021).", "The isomer shift is against Ru metal, from the density at the nucleus by a straight line that is fitted to the measured shifts of 11 sites. Four of those are complex ions, which we calculated in salts of our own choice. We haven't compared this nucleus's calculated couplings with measured ones.", "Spin–orbit coupling is left out, which can move the gradients at and beside Hf. In our tests it moved some heavy elements' by next to nothing, and Bi's in Bi₂Se₃ by over half.", "Where the asymmetry is near 1, the signs and Vzz's axis say little."], "structure": {"cell": {"a": 4.109, "c": 4.047}, "sites": [["Hf", "1a", 0, 0, 0], ["Ru", "2e", 0, 0.5, 0.5], ["Rh", "1c", 0.5, 0.5, 0], ["B", "1d", 0.5, 0.5, 0.5]], "relaxed_in": "r²SCAN", "starting_structure": "a calculated one from the Alexandria database"}, "values": {"sites": {"Ru": {"isomer_shift_mm_per_s": -0.24, "quadrupole_coupling_mm_per_s": 0.48, "Vzz_1e21_V_per_m2": 6.26, "asymmetry": 0.99}}}, "ground_state": {"method": "r²SCAN", "program": "dft", "energy_above_hull_meV_per_atom": 25, "magnetic_order": "none"}, "notes_on_the_results": {"notes": ["At Ru the asymmetry is so near 1 that the quadrupole coupling and Vzz have no sign.", "By Löwdin's projections, Ru's d orbitals hold 7.32 electrons, and dxy + dx²−y² − (dxz + dyz)/2 − dz² is +0.29, with z along the axis of Vzz. These counts move charge from anions to cations, so they compare only between sites with like neighbours, and to about 0.03 electron. A positive imbalance makes Vzz more positive, but uneven p orbitals, which aren't counted, often outweigh it."]}, "run_times": {"this_property": ["r²SCAN single point with electric field gradients, 2 runs (5 atoms): 18 s (2,662 k-points) and 30 s (5,488 k-points) on 4 vCPUs (AMD EPYC).", "r²SCAN single point (5 atoms, 1,296 k-points): 10 s on 4 vCPUs (AMD EPYC).", "Together these used 3.9 vCPU-minutes."]}}